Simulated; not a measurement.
{"formula": "IrGeP", "space_group": "Pmn2_1", "property": "Seebeck coefficient against doping and temperature", "of": {"carriers": "holes"}, "method": {"name": "Boltzmann equation at a constant relaxation time, on HSE06's bands with spin–orbit coupling, as our own script fitted them to its levels and r²SCAN's", "program": "The DFT code and BoltzTraP2 26.3.1", "known_error": "In our tests on five undoped semimetals at 300 K, it had the wrong sign in two, and missed the measured coefficients by 8 to 79 μV/K, while it gave another, Fe₂VAl, a false gap of about 1 eV. In later tests with the DFT code on ScAs and WSi₂, whose bands overlap by over 1 eV, it had the right signs, and missed their small coefficients by up to 7 μV/K. In our tests on 16 doped crystals with gaps under 1 eV in r²SCAN, it missed 66 measured coefficients by 20 μV/K in the median, and nine in ten by under 70."}, "notes": ["BoltzTraP2 interpolated the bands from 503 k-points that symmetry leaves distinct, and misses further points near the edges by about 2 meV.", "The undoped values hang on the gap, and the coefficient above all on the assumption that electrons and holes have the same relaxation time. At 300 K they hold only for a perfect crystal, since a real one's defects can outnumber so few carriers.", "Each mass is that of one parabolic band with as many holes and the same conductivity or Seebeck coefficient. Those are of the holes alone, and count the undoped crystal's own among them.", "The values without an axis are for grains of all orientations side by side.", "While one sign of carrier conducts, the coefficient depends on how the relaxation time changes with energy, and not on its length. The second set of values has scattering in proportion to the density of states, which in doped crystals missed measurements by more, nearly always falling short, and sometimes had the wrong sign.", "Doping only moves the Fermi level in the static crystal's bands, which is crude at 10²¹ per cm³. Phonon drag and polarons are left out, and whether the crystal can be so doped or so heated isn't calculated."], "caution": "The crystal's structure or ground state is in some doubt; see the notes after the results.", "structure": {"cell": {"a": 2.904, "b": 5.388, "c": 6.101}, "sites": [["Ir", "2a", 0, 0.2265, 0], ["Ge", "2a", 0, 0.4099, 0.3724], ["P", "2a", 0, 0.0816, 0.6323]], "relaxed_in": "r²SCAN", "starting_structure": "a calculated one from the Alexandria database"}, "values": {"net_doping_per_cm3": [1e+18, 1e+19, 1e+20, 1e+21], "seebeck_coefficient_microvolt_per_K": {"300 K": [333, 167, 102, 66], "600 K": [433, 335, 208, 120], "900 K": [176, 359, 292, 160]}, "seebeck_coefficient_with_scattering_by_density_of_states_microvolt_per_K": {"300 K": [256, 86, -3, 10], "600 K": [343, 181, 39, 17], "900 K": [207, 230, 102, 32]}, "seebeck_coefficient_by_axis_microvolt_per_K": {"a": {"300 K": [332, 163, 95, 65], "600 K": [386, 323, 200, 121], "900 K": [49, 302, 288, 164]}, "b": {"300 K": [327, 161, 94, 70], "600 K": [285, 322, 201, 131], "900 K": [-123, 198, 292, 173]}, "c": {"300 K": [335, 170, 106, 65], "600 K": [501, 342, 212, 117], "900 K": [431, 435, 294, 156]}}, "conductivity_over_relaxation_time_1e18_per_ohm_m_s": {"300 K": [0.12, 1.1, 8.4, 59], "600 K": [0.11, 0.87, 7.5, 56], "900 K": [0.55, 0.9, 6.4, 52]}, "conductivity_over_relaxation_time_by_axis_1e18_per_ohm_m_s": {"a": {"300 K": [0.077, 0.72, 5.1, 34], "600 K": [0.072, 0.55, 4.5, 32], "900 K": [0.4, 0.58, 3.8, 31]}, "b": {"300 K": [0.064, 0.59, 4.2, 26], "600 K": [0.064, 0.45, 3.6, 26], "900 K": [0.48, 0.54, 3.2, 26]}, "c": {"300 K": [0.21, 1.9, 16, 120], "600 K": [0.19, 1.6, 14, 110], "900 K": [0.76, 1.6, 12, 100]}}, "undoped_seebeck_coefficient_microvolt_per_K": {"300 K": 345, "600 K": 186, "900 K": 136}, "undoped_seebeck_coefficient_with_scattering_by_density_of_states_microvolt_per_K": {"300 K": 695, "600 K": 343, "900 K": 194}, "undoped_seebeck_coefficient_by_axis_microvolt_per_K": {"a": {"300 K": 188, "600 K": 51, "900 K": 4}, "b": {"300 K": -174, "600 K": -176, "900 K": -164}, "c": {"300 K": 773, "600 K": 498, "900 K": 422}}, "undoped_conductivity_over_relaxation_time_1e18_per_ohm_m_s": {"300 K": 0.00022, "600 K": 0.055, "900 K": 0.53}, "undoped_conductivity_over_relaxation_time_by_axis_1e18_per_ohm_m_s": {"a": {"300 K": 0.00017, "600 K": 0.041, "900 K": 0.4}, "b": {"300 K": 0.0002, "600 K": 0.05, "900 K": 0.49}, "c": {"300 K": 0.0003, "600 K": 0.075, "900 K": 0.7}}, "undoped_carriers_of_each_sign_per_cm3": {"300 K": 1300000000000000.0, "600 K": 4.2e+17, "900 K": 4.8e+18}, "fermi_level_below_the_valence_band_top_eV": {"300 K": [-0.03, 0.05, 0.18, 0.35], "600 K": [-0.14, -0.02, 0.13, 0.32], "900 K": [-0.18, -0.12, 0.06, 0.29]}, "conductivity_mass_in_electron_masses": {"300 K": [0.24, 0.26, 0.33, 0.48], "600 K": [0.31, 0.32, 0.38, 0.51], "900 K": [0.41, 0.41, 0.44, 0.54]}, "seebeck_mass_in_electron_masses": {"300 K": [0.29, 0.33, 0.79, 2.3], "600 K": [0.62, 0.68, 1.1, 2.2], "900 K": [1.2, 1.3, 1.5, 2.2]}, "highest_power_factor_over_relaxation_time_1e10_W_per_m_K2_s": {"300 K": 26, "600 K": 80, "900 K": 130}, "doping_at_that_power_factor_per_cm3": {"300 K": 1e+21, "600 K": 1e+21, "900 K": 1e+21}, "seebeck_coefficient_at_that_power_factor_microvolt_per_K": {"300 K": 66, "600 K": 120, "900 K": 160}, "with_a_coefficient_of_at_least_100_microvolt_per_K": {"highest_power_factor_over_relaxation_time_1e10_W_per_m_K2_s": {"300 K": 9.4}, "doping_at_that_power_factor_per_cm3": {"300 K": 1e+20}, "seebeck_coefficient_at_that_power_factor_microvolt_per_K": {"300 K": 100}}, "gap_of_these_bands_eV": 0.45}, "ground_state": {"method": "r²SCAN", "program": "dft", "energy_above_hull_meV_per_atom": 10, "magnetic_order": "none"}, "notes_on_the_results": {"notes": ["The bands are r²SCAN's, corrected by a fit to HSE06's own levels at 71 k-points. Near the edges the fit misses a point that is left out of it by about 6 meV, on average.", "The bands have a gap of 0.45 eV, against a gap of 0.14 eV in r²SCAN with spin–orbit coupling.", "Within 0.3 eV of their top, the valence bands have maxima at the zone-boundary point k = (0.5, 0, 0.5) (one valley), at the zone-boundary point k = (0.5, 0, 0.5) (one valley, 0.11 eV lower), at the zone-boundary point k = (0.5, 0.5, 0.5) (one valley, 0.16 eV lower), at the zone-boundary point k = (0.5, 0.5, 0.5) (one valley, 0.20 eV lower) and further off at other points. Here k is in the reciprocal axes of the conventional cell. Valleys with a barrier of under 15 meV between them count as one.", "The undoped crystal's own electrons and holes change the coefficient by 10 μV/K or more up to 10¹⁸ per cm³ at 600 K and up to 10¹⁹ at 900 K, and the second set's often at heavier doping and lower temperature too. Those values hang on the gap, and on giving electrons and holes the same relaxation time.", "The highest power factor is sought among the dopings of 10¹⁷ to 10²¹ per cm³ that give the coefficient the carriers' own sign, and leave the Fermi level within 0.5 eV of the gap. At 300, 600 and 900 K it is still rising at one of those limits. At 300 K its coefficient is under 100 μV/K in size, so the carriers' own conduction of heat would leave a poor thermoelectric.", "The remaining notes are on the crystal's structure and ground state.", "In r²SCAN, a gap as narrow as this crystal's is often half the real one, or less."]}, "run_times": {"this_property": ["r²SCAN+SOC single point with band energies, 6 runs (6 atoms, 200 k-points): from 4 s (bands at 27 k-points) to 28 s (bands at 116 k-points) on 16 vCPUs, summing to 82 s.", "r²SCAN+SOC single point with band energies, 3 runs (6 atoms, 200 k-points): from 32 s (bands at 9 k-points) to 34 s (bands at 22 k-points) on 4 vCPUs (Intel Xeon), summing to 99 s.", "Gaussian-process model of a hybrid's correction to the bands, 4 runs: 2 s each on 4 vCPUs (AMD EPYC), summing to 8 s.", "HSE06+SOC single point with band energies, 3 runs (6 atoms, 72 k-points, light settings): from 35 s to 1.7 min (both of those: bands at 15 k-points) on 16 vCPUs, summing to 3.0 min.", "BoltzTraP2, band interpolation and Boltzmann transport (6 atoms, 8 bands, 503 irreducible k-points): 40 s on 4 vCPUs (AMD EPYC).", "BoltzTraP2, band interpolation and search for valleys (6 atoms, 8 bands, 503 irreducible k-points): 27 s on 4 vCPUs (AMD EPYC).", "Together these used 81 vCPU-minutes."]}}